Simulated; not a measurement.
{"formula": "Mn3GaC", "space_group": "Pm-3m", "property": "vacancy", "of": {"defect": "C vacancy", "charge": 0}, "method": {"name": "r²SCAN supercell, relaxed in a fixed cell", "program": "dft", "known_error": "In 25 pure metals the vacancy's energy was 0.3 eV from the measured one on average and up to 1.1 eV off; no alloy or metallic compound was checked, and of magnetic compounds only two oxides, whose O vacancies were 0.3 and 0.9 eV too high."}, "notes": ["It is in an antiferromagnetic supercell of 80 atoms that repeats every 11.2 Å.", "In the compound the chemical potential of C is at most its element's, and wherever it is lower, the vacancy costs less by as much.", "The remaining notes are on the crystal's structure and ground state.", "A non-collinear magnetic order, of which none was calculated, may be lower.", "r²SCAN can give a metal moments that are too large, or that the real one lacks, and can choose the wrong order.", "r²SCAN's large moments on Mn made several metals' volumes over 5% too large in our tests."], "caution": "The crystal's structure or ground state is in some doubt; see the notes after the results.", "values": {"formation_energy_with_its_atom_put_in_its_element_eV": 0.24, "the_same_with_no_atom_moved_eV": 0.47, "element_as": "graphite (space group P6_3/mmc)", "change_of_net_moment_muB": 0.5}, "structure": {"cell": {"a": 3.978}, "sites": [["Mn", "3c", 0, 0.5, 0.5], ["Ga", "1a", 0, 0, 0], ["C", "1b", 0.5, 0.5, 0.5]], "relaxed_in": "r²SCAN", "starting_structure": "a measured one from the Crystallography Open Database"}, "ground_state": {"method": "r²SCAN", "program": "dft", "energy_above_hull_meV_per_atom": 0, "magnetic_order": "antiferromagnetic"}, "notes_on_the_results": {"notes": ["Relaxing moves the nearest atoms: 6 Mn by 0.06 Å inwards on average.", "A learned potential (PET-OMat) gave DFT its first guess, and found no other low minimum by pushing the atoms around this vacancy.", "The remaining notes are on the crystal's structure and ground state.", "Its volume ends 6% larger than in the measured structure from which it began, which is beyond the usual error.", "In its magnetic order, a distortion strains the crystal by up to 1.9% and shifts atoms by up to 0.03 Å, which is averaged out in the structure that is given."]}, "run_times": {"this_property": ["The learned potential PET-OMat, relaxations of a supercell with a vacancy (79 atoms, 1 defect position): 95 s on 16 vCPUs (AMD EPYC).", "r²SCAN relaxation in a fixed cell, 2 runs (16 k-points, spin-polarised, 5 steps): 62 s (80 atoms) and 69 s (79 atoms) on 16 vCPUs (AMD EPYC).", "r²SCAN single point, 3 runs (spin-polarised): from 14 s (10 atoms, 1,152 k-points) to 3.9 min (79 atoms, 144 k-points) on 16 vCPUs (AMD EPYC), summing to 4.7 min.", "r²SCAN single point (10 atoms, 128 k-points, spin-polarised): 11 s on 4 vCPUs (AMD EPYC).", "Together these used 2.3 vCPU-hours.", "Its runs, timed or not, include those on the perfect crystal, but not any shared ones behind its element's energy."]}}